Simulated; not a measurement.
{"formula": "NaAuO2", "space_group": "Cmcm", "property": "band gap under pressure", "method": {"name": "r²SCAN, from cells of slightly less and more volume with the shape and atoms relaxed, at 0 K", "program": "dft", "known_error": "In our tests of r²SCAN on nine mostly stiff crystals without moments, the gap's dE/d ln V was on average 1.0 eV from the measured one and its dE/dP 7 meV per GPa, though a soft crystal's error per GPa can be many times that."}, "notes": ["The slopes leave out spin–orbit coupling, which can change them.", "The remaining notes are on the crystal's structure and ground state.", "A real form can lie above another if it is made at high pressure or temperature. DFT can also misrank two forms, as r²SCAN puts rutile above anatase, and hcp Co above bcc.", "In our tests on compounds of Rh, Ir, Pd, Pt or Au with oxygen or a halogen, the gap in r²SCAN was typically 30 to 50% narrower than HSE06's, which may itself be too wide."], "caution": "Some of these results are doubtful; see the notes after them.", "values": {"gap_slope_with_pressure_meV_per_GPa": -24.7, "gap_slope_with_log_volume_eV": 0.85, "least_direct_gap_slope_with_log_volume_eV": 0.86, "hydrostatic_bulk_modulus_GPa": 34.3}, "structure": {"cell": {"a": 3.549, "b": 11.238, "c": 5.885}, "sites": [["Na", "4c", 0, 0.2163, 0.25], ["Au", "4c", 0, 0.4967, 0.25], ["O", "8f", 0, 0.3786, 0.5069]], "relaxed_in": "r²SCAN", "starting_structure": "a calculated one from the Materials Project"}, "ground_state": {"method": "r²SCAN", "program": "dft", "energy_above_hull_meV_per_atom": 51, "band_gap_eV": 1.48, "band_gap_with_spin_orbit_eV": 1.52, "magnetic_order": "none"}, "notes_on_the_results": {"notes": ["With 2% less and more volume (steps of 0.02 in ln V), and the shape and atoms relaxed, the pressure changes by +0.73 and −0.64 GPa, which is a bulk modulus of 34.3 GPa. Each 1% of volume changes a by 0.82%, b by 0.10% and c by 0.08%.", "The r²SCAN gap changes by −18 meV when squeezed and by +16 meV when stretched, so dE/d ln V is 0.85 eV and dE/dP is −24.7 meV per GPa.", "The least direct gap changes by −18 meV when squeezed and by +16 meV when stretched, so its dE/d ln V is 0.86 eV and its dE/dP is −25.2 meV per GPa.", "A slope of under 1 eV in the volume is within the method's error, so even its sign is unsure.", "The remaining notes are on the crystal's structure and ground state.", "The crystal lies 51 meV per atom above another structure of this formula, one built by analogy with a form of NaAuSe₂, in space group P2_1/c."]}, "run_times": {"this_property": ["r²SCAN relaxation in a fixed cell, 6 runs (8 atoms, 384 k-points): from 6 s (1 step) to 11 s (4 steps) on 16 vCPUs (AMD EPYC), summing to 52 s.", "r²SCAN single point with band energies, 3 runs (8 atoms, 80 k-points, bands at 50 k-points): 8 to 9 s each on 4 vCPUs (AMD EPYC), summing to 25 s.", "Together these used 16 vCPU-minutes."]}}